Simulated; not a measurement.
{"formula": "TiV5Ir2", "space_group": "P-4m2", "property": "optical response and colour of a metal", "method": {"name": "r²SCAN", "program": "dft", "known_error": "In our tests on 21 metals, its reflectance near 633 nm missed the measured one by 4 percentage points in the median, but by 19 to 28 in copper, TiN and AuAl₂, and in an earlier test by 38 in VN."}, "notes": ["The spectrum is that of independent particles, without local fields or spin–orbit coupling. The free electrons' damping isn't calculated, but taken as 0.1 eV. The transitions between bands are smeared by 0.1 eV, and their lifetimes, which would smooth peaks and dips, are left out.", "A reflectance is a flat surface's at normal incidence, and the colour is that of its mirror reflection in daylight. They and ε are means over polarisations. The film is free-standing and has that mean ε, and the sunlight is AM1.5G. The sphere is far smaller than the wavelength, and a value for a range is a mean over photon energy.", "The lowest plasmon is taken as the first energy at which ε₁ rises through zero with an ε₂ under 2, or under 5 if that zero is sharp. The strongest peak of energy loss can lie far higher. Over 8 eV ε₁ often grazes zero, so the plasmon can be many eV wide, and another zero could have counted. Its energy hasn't been tested against measurement."], "values": {"unscreened_plasma_energy_of_free_electrons_eV": 3.85, "least_unscreened_plasma_energy_over_polarisations_eV": 3.72, "polarisation_of_plasmon_and_onset": "none, as they are those of the mean ε", "lowest_plasmon_eV": 10.87, "interband_onset_eV": null, "reflectance_percent": {"450 nm": 62, "550 nm": 64, "633 nm": 68, "650 nm": 68}, "permittivity_at_633_nm": {"ε1": -8.3, "ε2": 40}, "interband_ε2": {"0.5 eV": 74, "0.75 eV": 83, "1 eV": 55, "1.25 eV": 49, "1.5 eV": 50, "2 eV": 38, "3 eV": 17, "5 eV": 11}, "plasmonic_quality_−ε1/ε2_at_633_nm": 0.21, "colour_CIELAB": {"L*": 84, "a*": 1, "b*": 3, "C*": 3}, "sunlight_absorbed_by_an_opaque_piece_percent": 34, "daylight_through_a_10_nm_film_percent": 12, "width_of_hyperbolic_range_eV": 0.0, "absorption_of_a_small_sphere_in_water_um2_per_um3": {"400 to 700 nm": 10, "700 to 1350 nm": 2.7}, "mean_interband_ε2_from_800_to_2500_nm": 62}, "structure": {"cell": {"a": 4.788, "c": 4.802}, "sites": [["Ti", "1a", 0, 0, 0], ["V", "1d", 0, 0, 0.5], ["V", "4k", 0.2515, 0.5, 0.2485], ["Ir", "2g", 0, 0.5, 0.7458]], "relaxed_in": "r²SCAN", "starting_structure": "a calculated one from the Open Quantum Materials Database"}, "ground_state": {"method": "r²SCAN", "program": "dft", "energy_above_hull_meV_per_atom": 20, "magnetic_order": "none"}, "notes_on_the_results": {"notes": ["The free electrons' plasma energy is 3.85 eV (3.7 across c and 4.1 along c). The mean ε₁ first rises through zero at 0.45 eV, but with an ε₂ of 88 that is too damped to count as a plasmon. The lowest zero that is sharp, or has little loss, is the plasmon at 10.87 eV.", "Up to 8 eV, the mean ε₂ of the transitions between bands has a local peak of 22 at 3.8 eV. It is already over 1 at 0.3 eV, the lowest energy that is looked at, so no onset is given. A clear window, in which it stays under 1 just above the plasmon, is looked for only where the plasmon lies under 5 eV.", "The absorption of a small sphere of it in water has no strong, clear peak between 0.5 and 5 eV, but rises to 45 μm² per μm³ by 5 eV. The sphere's plasmon needs ε₁ near −3.5 and a small ε₂.", "From 3.49 eV to 3.76 eV, ε₁ is negative for one polarisation and positive for another, and that is the widest of several such stretches. But to count as hyperbolic it has to be larger in size than ε₂ in both, and no such range is 0.05 eV wide. Within that stretch it comes nearest at 3.60 eV, where ε is −2.1 + 22i across c and 1.7 + 19i along c."]}, "run_times": {"this_property": ["r²SCAN single point with independent-particle optics (8 atoms, 588 k-points, 294-point k-mesh for the optics, 132 bands, k·p interpolation between the k-points): 84 s on 4 vCPUs (AMD EPYC)."]}}